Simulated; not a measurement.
{"formula": "C5H7N3", "space_group": "P2_12_12_1", "property": "orbital make-up of the electronic states", "method": {"name": "r²SCAN+rVV10, with Löwdin's projections of the states", "program": "our DFT code", "known_error": "In our tests on 61 crystals, our DFT code and VASP agreed within 0.05 eV on a centre and 1 point on a share nine times in ten, but another choice of orbitals often changes a share by 10 to 60% of itself, and typically moves a centre by 0.1 eV, or by 0.3 for an early metal's d and 0.7 for a metal's p."}, "notes": ["Our DFT code projects the states on free atoms' orbitals, made orthogonal by Löwdin's method, and our own script averages over energy, so counts and shares are approximate.", "A shell's centre is the mean energy of the middle 80% of its filled states, over all its element's atoms, and its marks are the means around their 10% and 90% points. Its count includes its share of the bonds, so a formally empty shell has one too.", "Energies are from the valence-band top, and states are counted down to −12 eV. A shell may have gaps between its marks, so its centre is a mean and needn't be a level. Weight in a distant band can pull a mark far out, and the centre too.", "The shares of the highest filled and the lowest empty state are means over any states that are degenerate with them. Those within 0.3 eV can differ, since a flatter band nearby can outweigh that state.", "The rest of the states lies in shells that aren't named, such as most elements' outer s, or in no orbital, as between the atoms.", "The remaining notes are on the crystal's structure and ground state.", "In a crystal of molecules, the gap in r²SCAN+rVV10 was typically 35 to 45% narrower than by G₀W₀ in our tests."], "caution": "Some of these results are doubtful; see the notes after them.", "structure": {"cell": {"a": 5.552, "b": 7.121, "c": 12.466}, "sites": [["C", "4a", 0.0335, 0.0402, 0.3589], ["C", "4a", 0.0602, 0.5478, 0.9523], ["C", "4a", 0.1213, 0.5899, 0.0571], ["C", "4a", 0.205, 0.0856, 0.9952], ["C", "4a", 0.2492, 0.9459, 0.3872], ["H", "4a", 0.0594, 0.6723, 0.6668], ["H", "4a", 0.0378, 0.1544, 0.0179], ["H", "4a", 0.0843, 0.0385, 0.7407], ["H", "4a", 0.1065, 0.0585, 0.1971], ["H", "4a", 0.1575, 0.6663, 0.2611], ["H", "4a", 0.1825, 0.5859, 0.8877], ["H", "4a", 0.2106, 0.3389, 0.5743], ["N", "4a", 0.022, 0.574, 0.2455], ["N", "4a", 0.1002, 0.1217, 0.8066], ["N", "4a", 0.1455, 0.9623, 0.5754]], "relaxed_in": "r²SCAN+rVV10", "starting_structure": "a measured one from the Crystallography Open Database"}, "values": {"filled_shells": {"C 2p": {"electrons_per_atom": 2.7, "centre_eV": -5.61, "lower_mark_eV": -10.4, "upper_mark_eV": -1.1}, "H 1s": {"electrons_per_atom": 0.6, "centre_eV": -7.15, "lower_mark_eV": -10.6, "upper_mark_eV": -3.8}, "N 2p": {"electrons_per_atom": 4.0, "centre_eV": -5.29, "lower_mark_eV": -9.9, "upper_mark_eV": -0.8}}, "shares_within_0.3_eV_of_the_valence_band_top_percent": {"N 2p": 56, "C 2p": 39, "H 1s": 1, "the rest": 4}, "shares_within_0.3_eV_of_the_conduction_band_bottom_percent": {"C 2p": 68, "N 2p": 22, "H 1s": 2, "the rest": 8}, "shares_of_the_highest_filled_state_percent": {"N 2p": 58, "C 2p": 39, "the rest": 3}, "shares_of_the_lowest_empty_state_percent": {"C 2p": 69, "N 2p": 22, "H 1s": 1, "the rest": 8}}, "ground_state": {"method": "r²SCAN+rVV10", "program": "our DFT code", "energy_above_hull_meV_per_atom": 127, "magnetic_order": "none"}, "notes_on_the_results": {"notes": ["What a shell has below the lowest energy that is counted, as in the 2s bands of N, O and F, is left out, so its count can be short. That limit may run through a band here, so the marks and centres of C 2p and H 1s may depend on it."]}, "run_times": {"this_property": ["Our DFT code, r²SCAN+rVV10 single point with density of states (60 atoms, 60 k-points, 400-point k-mesh for the density of states): 1.8 min on 16 vCPUs (AMD EPYC)."]}}